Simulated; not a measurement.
{"formula": "HfTiAg4", "space_group": "P4/mmm", "property": "Bader charges", "method": {"name": "r²SCAN, with Bader's analysis of the density", "program": "our DFT code", "known_error": "In our tests on over 100 crystals, our DFT code's and VASP's mean charges of an element differed by 0.01 e in the median, and by about 0.3 e at most, in perchlorates, where our DFT code's match a calculation with all the electrons."}, "notes": ["Sites are numbered by element in the order of the structure's list, and are given only where an element's atoms differ by 0.05 e or more.", "A Bader charge is not an oxidation state: in a salt it's usually smaller, and in an alloy it also counts how the atoms share the space.", "Our own script averages the atoms' charges, and gives any maximum of the density on a bond between two like atoms of a non-metal or metalloid to those atoms.", "Electrons between the atoms, as in an electride, count as an atom's unless the density has a maximum there.", "The values leave out spin–orbit coupling.", "The remaining notes are on the crystal's structure and ground state.", "r²SCAN can give a metal moments that are too large, or that the real one lacks, and can choose the wrong order."], "values": {"mean_charges_e": {"Hf": 1.51, "Ti": 1.34, "Ag": -0.71}, "charges_of_unlike_sites_e": {"Ag1": -0.67, "Ag2": -0.76}, "mean_basin_volumes_Å3": {"Hf": 15.1, "Ti": 11.8, "Ag": 19.9}}, "structure": {"cell": {"a": 3.459, "c": 8.892}, "sites": [["Hf", "1a", 0, 0, 0], ["Ti", "1d", 0.5, 0.5, 0.5], ["Ag", "2g", 0, 0, 0.3366], ["Ag", "2h", 0.5, 0.5, 0.1757]], "relaxed_in": "r²SCAN", "starting_structure": "a calculated one from the Open Quantum Materials Database"}, "ground_state": {"method": "r²SCAN", "program": "our DFT code", "energy_above_hull_meV_per_atom": 90, "magnetic_order": "ferromagnetic"}, "run_times": {"this_property": ["Our DFT code, r²SCAN single point with Bader charges (6 atoms, 784 k-points, spin-polarised): 99 s on 4 vCPUs (Intel Xeon)."]}}